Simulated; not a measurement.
{"formula": "ZnGa2O4", "space_group": "Fd-3m", "property": "refractive index and optical absorption", "method": {"name": "r²SCAN by independent particles, moved to HSE06's gap, without excitons, local fields, phonons or spin–orbit coupling", "program": "dft", "known_error": "In our tests on 54 crystals with direct gaps over 1.2 eV, it missed the refractive index measured below the gap by 3% on average, while Abbe numbers were about a quarter too high, and absorption near the edge was often only half the measured."}, "notes": ["The remaining notes are on the crystal's structure and ground state.", "The gap in r²SCAN is typically 20 to 30% too narrow, by our tests."], "caution": "The crystal's structure or ground state is in some doubt; see the notes after the results.", "values": {"refractive_index_at_long_wavelengths": 1.88, "electronic_permittivity": 3.53, "refractive_index_at_589_nm": 1.91, "abbe_number": 44, "onset_of_direct_absorption_at_1_per_μm_eV": 4.61, "onset_above_band_gap_eV": 0.21, "onset_of_direct_absorption_at_10_per_μm_eV": 5.25, "direct_absorption_at_589_nm_per_μm": 0, "efficiency_of_an_ideal_solar_cell_0.5_μm_thick_by_direct_absorption_percent": 0.0}, "measured": ["The measured electronic permittivity is 3.78, at room temperature, by infrared ellipsometry, on a single crystal (Stokey et al., Applied Physics Letters, 2020).", "The measured refractive index is 1.91, in the long-wavelength limit, at room temperature, by spectroscopic ellipsometry, on a single crystal (Hilfiker et al., Applied Physics Letters, 2021).", "The exciton's binding lowers it too, and only some calculations include that. It can lie above a calculated one where the gap is indirect or forbidden, or where it is read from a Tauc plot, which depends on the kind of transition that is assumed.", "An index that is measured with visible or near-infrared light lies above its long-wavelength limit, and the more so the nearer the light is to the gap.", "Measured: refractive index 1.948 (spinel, single crystal, at 600 nm, ellipsometry).", "Measured: refractive index 1.936 (spinel, single crystal, at 800 nm, ellipsometry)."], "structure": {"origin_choice": 2, "cell": {"a": 8.328}, "sites": [["Zn", "8a", 0.125, 0.125, 0.125], ["Ga", "16d", 0.5, 0.5, 0.5], ["O", "32e", 0.2616, 0.2616, 0.2616]], "relaxed_in": "r²SCAN", "starting_structure": "a calculated one from the Materials Project"}, "ground_state": {"method": "r²SCAN", "program": "dft", "energy_above_hull_meV_per_atom": 0, "magnetic_order": "none"}, "notes_on_the_results": {"notes": ["Every transition is moved up by 1.19 eV, which makes the least direct gap 4.61 eV, as in HSE06. The band gap in HSE06 is 4.40 eV, and without phonons nothing is absorbed between the two.", "The transition across r²SCAN's least direct gap, at Γ, is allowed: its Kane energy 2|p|²/m is 9.3 eV, as a mean over polarisations. That is summed over the 3 transitions within about 0.03 eV of the lowest.", "Up to 12 eV, the mean ε₂, smoothed, has peaks of 2.7 at 9.0 eV and 4.5 at 11.4 eV.", "The onsets share the error of HSE06's gap. In our tests on crystals other than halides to which it gave 4 to 6 eV, HSE06 missed 14 measured band gaps by 0.4 eV on average, nearly always too narrow, and 28 edges of absorption by as much, either way.", "The remaining notes are on the crystal's structure and ground state.", "Learned potentials relaxed some other structures of this formula and put them higher, and DFT didn't calculate them, so one may still be lower.", "It is where weak absorption begins in thick crystals. A later study by ellipsometry puts the direct gap at 5.27 eV, which is 15% higher. That study suggests that defects cause the weak absorption (Hilfiker et al., Applied Physics Letters, 2021), though the tail of the broad absorption edge could too."]}, "run_times": {"this_property": ["HSE06 single point with band energies (14 atoms, 4×4×4 k-mesh, bands at 1 k-point): 53 s on 16 vCPUs (AMD EPYC).", "r²SCAN single point with independent-particle optics, 2 runs (14 atoms, 5×5×5 k-mesh): 5 s (1 k-point for the optics, 21 empty bands) and 48 s (36 empty bands) on 4 vCPUs (Intel Xeon).", "Together these used 18 vCPU-minutes."]}}